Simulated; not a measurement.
{"formula": "La6CuSb2", "space_group": "P-62m", "property": "orbital make-up of the electronic states", "method": {"name": "r²SCAN+rVV10, with Löwdin's projections of the states", "program": "our DFT code", "known_error": "In our tests on 61 crystals, our DFT code and VASP agreed within 0.05 eV on a centre and 1 point on a share nine times in ten, but another choice of orbitals often changes a share by 10 to 60% of itself, and typically moves a centre by 0.1 eV, or by 0.3 for an early metal's d and 0.7 for a metal's p."}, "notes": ["Our DFT code projects the states on free atoms' orbitals, made orthogonal by Löwdin's method, and our own script averages over energy, so counts and shares are approximate.", "A shell's centre is the mean energy of the middle 80% of its filled states, over all its element's atoms, and its marks are the means around their 10% and 90% points. Its count includes its share of the bonds, so a formally empty shell has one too.", "Energies are from the Fermi level, and states are counted down to −12 eV, or −17 for La 5d, Sb 5s and Sb 5p. A shell may have gaps between its marks, so its centre is a mean and needn't be a level. Weight in a distant band can pull a mark far out, and the centre too.", "Densities of states are of both spins, and are converged to about 5%, except beside narrow peaks and in dips. Those at the Fermi level are averaged over about 0.1 eV, so beside a steep edge they take in its tail.", "The rest of the states lies in shells that aren't named, such as most elements' outer s, or in no orbital, as between the atoms. Most metals' empty p shells aren't projected on, so their neighbours' counts and shares take in part of that weight.", "The d shell of La is wide enough to take in part of the neighbours' states, so its weight in the filled states and at the Fermi level can be too high.", "The f shell of La is empty in the free atom, so its count is mixed in from other states, and its weight in the filled states and at the Fermi level depends much on the projection.", "These states are calculated without spin–orbit coupling, which would split Sb 5p.", "The remaining notes are on the crystal's structure and ground state.", "r²SCAN+rVV10 can give a metal moments that are too large, or that the real one lacks, and can choose the wrong order."], "caution": "The crystal's structure or ground state is in some doubt; see the notes after the results.", "structure": {"cell": {"a": 8.646, "c": 4.381}, "sites": [["La", "3f", 0.422, 0, 0], ["La", "3g", 0.7658, 0, 0.5], ["Cu", "1a", 0, 0, 0], ["Sb", "2d", "1/3", "2/3", 0.5]], "relaxed_in": "r²SCAN+rVV10", "starting_structure": "a calculated one from the Alexandria database"}, "values": {"filled_shells": {"La 5d": {"electrons_per_atom": 2.3, "centre_eV": -1.53, "lower_mark_eV": -4.3, "upper_mark_eV": -0.3}, "La 4f": {"electrons_per_atom": 0.1, "centre_eV": -1.25, "lower_mark_eV": -3.2, "upper_mark_eV": -0.2}, "Cu 3d": {"electrons_per_atom": 9.6, "centre_eV": -3.22, "lower_mark_eV": -3.5, "upper_mark_eV": -3.0}, "Sb 5s": {"electrons_per_atom": 1.5, "centre_eV": -9.31, "lower_mark_eV": -9.5, "upper_mark_eV": -8.8}, "Sb 5p": {"electrons_per_atom": 3.6, "centre_eV": -2.64, "lower_mark_eV": -3.5, "upper_mark_eV": -1.5}}, "states_at_the_fermi_level_per_eV_per_atom": 0.79, "mean_states_per_eV_per_atom_in_ranges_from_the_fermi_level": {"−1.5 to 0 eV": 0.81, "−0.3 to 0 eV": 0.82, "0 to 0.3 eV": 1.03, "0 to 1.5 eV": 1.21}, "shares_at_the_fermi_level_percent": {"La 5d": 73, "La 4f": 8, "Sb 5p": 4, "Cu 3d": 2, "Sb 5s": 1, "the rest": 13}, "states_at_the_fermi_level_per_eV_per_atom_of_its_element": {"La 5d": 0.86, "La 4f": 0.091, "Cu 3d": 0.11, "Sb 5s": 0.02, "Sb 5p": 0.14}}, "ground_state": {"method": "r²SCAN+rVV10", "program": "our DFT code", "energy_above_hull_meV_per_atom": 37, "magnetic_order": "ferromagnetic", "kind_of_order_is_decided_in_this_method": false}, "notes_on_the_results": {"notes": ["Within 1.5 eV of the Fermi level the density of states, per eV and atom and averaged over about 0.1 eV, is highest (1.90) at the upper end of that range. Within 1.5 eV of the Fermi level it is lowest (0.29) at the lower end of that range.", "The remaining notes are on the crystal's structure and ground state.", "The magnetic order is undecided, since the lowest states are too close to rank with confidence.", "In its magnetic order, a distortion strains the crystal by up to 0.7% and shifts atoms by up to 0.04 Å, which is averaged out in the structure that is given."]}, "run_times": {"this_property": ["Our DFT code, r²SCAN+rVV10 single point with density of states, 2 runs (9 atoms, 200 k-points, 1,215-point k-mesh for the density of states, spin-polarised): 4.5 to 5.6 min each on 16 vCPUs (AMD EPYC).", "Our DFT code, r²SCAN+rVV10 single point with density of states (9 atoms, 588 k-points, 1,215-point k-mesh for the density of states, spin-polarised): 9.5 min on 32 vCPUs (AMD EPYC).", "Together these used 7.8 vCPU-hours."]}}